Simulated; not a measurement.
{"material": "IrSn on Si(001)", "family": "metallic compounds on silicon and germanium", "design": {"semiconductor": "Si", "face": "(001)", "contact": "IrSn"}, "name": "IrSn on Si(001)", "semiconductor": "Si", "semiconductor_face": "(001)", "contact": "IrSn", "contact_structure": "relaxed from COD 1522618", "contact_space_group": "P6_3/mmc", "spin": "none, so any magnetic order is left out", "terminating_element": null, "segregated_element": null, "method": "Periodic cells of alternating semiconductor and contact, each with two interfaces and its own orientation of the contact, which takes the strain. The learned potential PET-MAD chose each cell's endings and arrangement. Our DFT code then relaxed all but the semiconductor's middle in r²SCAN (PAW, 480 eV). A barrier joins r²SCAN's Fermi level to the bulk's HSE06 band edges through the electrostatic potential in that middle, with spin–orbit coupling in the valence edge. It and the interface energy are means of the cell's two interfaces. The interface energy is against the bulk semiconductor and the strained contact, whose strain energy is the learned potential's, at the chemical potentials given, and against the pure element for any added atoms. A relaxation has settled once its forces are under 0.12 eV/Å and the next step promises under 0.03 eV, or once they are under 0.35 eV/Å and two steps have gained under 0.03 eV.", "check_against_measurements": {"summary": "This method failed its comparison with measurements on such contacts. Against published barriers of 12 compound contacts on Si and Ge, half of them sputtered nitrides and most with one reading, it was 0.30 eV off (root mean square). The difference between two contacts was 0.36 eV off, which is worse than the 0.26 eV of predicting none, and had the right sign in only 7 of 18 pairs that differ by 0.2 eV or more. Three of the nitrides, including the worst miss, had an amorphous layer at the interface, which the calculation lacks, but it fails without them too. SiGe and interface energies are unchecked. So these values are this method's, and aren't known to be a real contact's.", "properties": {}}, "notes": ["every interface is clean and at 0 K; the search lets the outer 3 to 4 Å of each crystal mix, which for a reactive metal can take up most or all of the contact, as that may be only 11 Å thick", "the search is short and can miss the lowest arrangement, and the barriers have no image lowering or band bending", "the k-mesh is shifted to leave out the zone's centre, so states at a band's very edge aren't sampled; a negative barrier means that the Fermi level lies in the band, and its size is rough", "VASP supplied the band edges' small steps from the k-mesh to the true extrema, and the spin–orbit shift"], "caution": "Some of these results are doubtful; see the notes after them.", "electron_barrier_eV": 0.62, "hole_barrier_eV": 0.5, "hse06_band_gap_eV": 1.12, "interface_energy_J_per_m2": -0.17, "values_are": "means over the cells", "cells_without_a_result": 0, "barrier_standard_error_eV": 0.1, "barrier_standard_error_is": "from the 0.14 eV by which such a contact's cells usually scatter", "chemical_potentials_against_the_elements_eV": {"Si": 0.0, "Ir": -0.32, "Sn": -0.32}, "cells": [{"contact_face": "(10-10)", "contact_strains_percent": [2.4, -3.6], "area_angstrom2": 88.8, "formula": "Ir42Si104Sn32", "electron_barrier_eV": 0.55, "hole_barrier_eV": 0.56, "interface_energy_J_per_m2": -0.29, "rough_electron_barriers_at_the_semiconductors_upper_and_lower_faces_from_the_field_in_its_middle_eV": [0.42, 0.69], "k_mesh": [4, 2, 1], "largest_force_eV_per_angstrom": 0.025, "relaxation_settled": true, "thickest_mixed_layer_angstrom": 2.0, "contact_atoms": 74, "contact_atoms_over_3.6_angstrom_from_the_semiconductors": 40, "structure_from_the_learned_potential": {"lattice_angstrom": [[7.693, 0.0, 0.0], [0.0, 11.539, 0.0], [-0.069, 4.797, 39.043]], "species": ["Sn", "Sn", "Sn", "Sn", "Sn", "Sn", "Sn", "Sn", "Ir", "Ir", "Ir", "Ir", "Si", "Si", "Ir", "Ir", "Ir", "Ir", "Si", "Si", "Si", "Si", "Si", "Si", "Si", "Si", "Si", "Si", "Si", "Si", "Si", "Si", "Si", "Si", "Si", "Si", "Si", "Si", "Si", "Si", "Si", "Si", "Si", "Si", "Si", "Si", "Si", "Si", "Si", "Si", "Si", "Si", "Si", "Si", "Si", "Si", "Si", "Si", "Si", "Si", "Si", "Si", "Si", "Si", "Si", "Si", "Si", "Si", "Si", "Si", "Si", "Si", "Si", "Si", "Si", "Si", "Si", "Si", "Si", "Si", "Si", "Si", "Si", "Si", "Si", "Si", "Si", "Si", "Si", "Si", "Si", "Si", "Si", "Si", "Si", "Si", "Si", "Si", "Si", "Si", "Si", "Si", "Si", "Si", "Si", "Si", "Si", "Si", "Si", "Si", "Si", "Si", "Ir", "Si", "Si", "Si", "Si", "Ir", "Ir", "Ir", "Si", "Si", "Si", "Si", "Ir", "Ir", "Ir", "Ir", "Ir", "Ir", "Sn", "Sn", "Sn", "Sn", "Sn", "Sn", "Sn", "Sn", "Ir", "Ir", "Ir", "Ir", "Ir", "Ir", "Ir", "Ir", "Sn", "Sn", "Sn", "Sn", "Sn", "Sn", "Sn", "Sn", "Ir", "Ir", "Ir", "Ir", "Ir", "Ir", "Ir", "Ir", "Sn", "Sn", "Sn", "Sn", "Sn", "Sn", "Sn", "Sn", "Ir", "Ir", "Ir", "Ir", "Ir", "Ir", "Ir", "Ir"], "cartesian_positions_angstrom": [[7.71, 11.457, -14.875], [3.861, 11.78, -14.881], [3.872, 6.018, -14.678], [7.712, 5.7, -14.629], [5.75, 3.038, -13.598], [1.906, 8.506, -13.615], [5.803, 8.624, -13.598], [1.956, 2.924, -13.593], [3.96, 1.376, -12.339], [7.612, 1.39, -12.401], [0.115, 10.168, -12.37], [3.764, 10.154, -12.442], [1.938, 0.186, -12.067], [5.783, 11.359, -12.081], [3.79, 4.27, -11.847], [0.068, 4.316, -11.946], [3.92, 7.192, -12.011], [7.637, 7.232, -11.92], [1.933, 5.867, -11.833], [5.77, 5.636, -11.827], [3.847, 2.455, -10.255], [7.7, 2.467, -10.322], [3.851, 9.063, -10.369], [-0.0, 9.064, -10.301], [3.852, 5.803, -10.008], [0.006, 5.775, -10.008], [5.786, 2.059, -8.942], [1.913, 2.05, -8.938], [1.937, 9.472, -8.973], [5.758, 9.483, -8.972], [5.776, 5.766, -8.665], [1.93, 5.787, -8.664], [5.772, 11.536, -7.673], [1.924, 11.528, -7.673], [1.924, 3.822, -7.408], [5.77, 7.732, -7.416], [5.773, 3.815, -7.396], [1.926, 7.737, -7.401], [3.848, -0.002, -6.229], [3.846, 3.843, -6.077], [3.851, 7.697, -6.078], [0.001, -0.006, -6.228], [0.004, 3.846, -6.075], [-0.001, 7.7, -6.081], [3.846, 1.923, -4.76], [3.846, 5.77, -4.76], [3.846, 9.616, -4.76], [0.0, 1.923, -4.76], [0.0, 5.77, -4.76], [0.0, 9.616, -4.76], [5.77, 9.616, -3.4], [5.77, 1.923, -3.4], [5.77, 5.77, -3.4], [1.923, 9.616, -3.4], [1.923, 1.923, -3.4], [1.923, 5.77, -3.4], [5.77, 11.539, -2.04], [5.77, 3.846, -2.04], [5.77, 7.693, -2.04], [1.923, 11.539, -2.04], [1.923, 3.846, -2.04], [1.923, 7.693, -2.04], [0.0, 7.693, -0.68], [0.0, 0.0, -0.68], [0.0, 3.846, -0.68], [3.846, 7.693, -0.68], [3.846, 0.0, -0.68], [3.846, 3.846, -0.68], [0.0, 9.616, 0.68], [0.0, 1.923, 0.68], [0.0, 5.77, 0.68], [3.846, 9.616, 0.68], [3.846, 1.923, 0.68], [3.846, 5.77, 0.68], [1.923, 5.77, 2.04], [1.923, 9.616, 2.04], [1.923, 1.923, 2.04], [5.77, 5.77, 2.04], [5.77, 9.616, 2.04], [5.77, 1.923, 2.04], [1.923, 7.693, 3.4], [1.923, 11.539, 3.4], [1.923, 3.846, 3.4], [5.77, 7.693, 3.4], [5.77, 11.539, 3.4], [5.77, 3.846, 3.4], [3.846, 3.846, 4.76], [3.846, 7.693, 4.76], [3.846, 0.0, 4.76], [0.0, 3.846, 4.76], [0.0, 7.693, 4.76], [0.0, 0.0, 4.76], [3.827, 5.756, 6.087], [3.834, 9.621, 6.101], [3.834, 1.932, 6.192], [7.722, 5.757, 6.082], [7.69, 9.621, 6.1], [7.698, 1.932, 6.185], [5.779, 5.593, 7.368], [1.913, 9.657, 7.447], [5.761, 9.632, 7.455], [1.925, 5.77, 7.461], [5.771, 1.989, 7.583], [1.912, 1.964, 7.629], [5.779, 7.534, 8.549], [1.929, 7.725, 8.758], [1.902, 11.495, 8.898], [5.788, 11.547, 8.898], [1.916, 3.963, 8.968], [5.781, 3.915, 9.007], [3.866, 7.526, 10.069], [7.699, 7.532, 10.091], [5.78, 9.15, 10.253], [3.835, 4.259, 10.343], [0.021, 4.271, 10.386], [4.239, 10.979, 10.627], [7.384, 10.946, 10.554], [1.962, 11.084, 11.108], [3.854, 6.084, 11.929], [7.707, 6.108, 11.978], [1.942, 1.689, 12.067], [5.774, 7.558, 12.041], [1.954, 7.536, 12.08], [5.777, 2.131, 12.256], [0.077, 8.998, 12.345], [3.829, 8.99, 12.388], [3.724, 3.256, 12.476], [0.136, 3.267, 12.512], [4.1, 0.478, 12.726], [7.48, 0.499, 12.632], [5.768, 4.852, 13.727], [1.957, 4.917, 13.793], [1.936, 10.46, 13.887], [5.827, 10.352, 13.916], [7.718, 7.702, 14.849], [3.851, 7.934, 14.969], [3.85, 2.151, 15.032], [7.72, 1.871, 15.029], [5.89, 3.459, 16.139], [5.905, 9.157, 16.258], [1.824, 3.468, 16.137], [1.814, 9.192, 16.238], [5.725, 6.296, 16.016], [5.669, 0.506, 16.06], [1.993, 6.322, 16.075], [2.047, 0.499, 16.104], [7.702, 5.027, 17.372], [7.691, 10.83, 17.364], [3.862, 4.792, 17.332], [3.874, 10.517, 17.358], [5.756, 7.588, 18.432], [5.757, 1.899, 18.379], [1.908, 7.708, 18.448], [1.908, 1.993, 18.398], [3.871, 3.367, 19.647], [3.878, 9.128, 19.644], [7.632, 3.43, 19.566], [7.622, 9.197, 19.514], [3.789, 6.235, 19.619], [3.793, 0.485, 19.586], [7.717, 6.3, 19.74], [7.709, 0.559, 19.716], [5.746, 4.855, 20.875], [5.75, 10.634, 20.833], [1.911, 4.742, 20.871], [1.904, 10.522, 20.817], [3.804, 7.658, 21.911], [3.795, 1.82, 21.894], [7.64, 7.958, 21.893], [7.653, 2.122, 21.914], [1.997, 3.352, 23.192], [1.975, 9.184, 23.194], [5.594, 3.368, 23.144], [5.618, 9.214, 23.164], [1.744, 6.336, 23.069], [1.756, 0.489, 23.078], [5.844, 6.353, 23.12], [5.84, 0.528, 23.116]]}, "structure_relaxed_in_r2scan": {"lattice_angstrom": [[7.693, 0.0, 0.0], [0.0, 11.539, 0.0], [-0.171, 4.8, 38.88]], "species": ["Sn", "Sn", "Sn", "Sn", "Sn", "Sn", "Sn", "Sn", "Ir", "Ir", "Ir", "Ir", "Si", "Si", "Ir", "Ir", "Ir", "Ir", "Si", "Si", "Si", "Si", "Si", "Si", "Si", "Si", "Si", "Si", "Si", "Si", "Si", "Si", "Si", "Si", "Si", "Si", "Si", "Si", "Si", "Si", "Si", "Si", "Si", "Si", "Si", "Si", "Si", "Si", "Si", "Si", "Si", "Si", "Si", "Si", "Si", "Si", "Si", "Si", "Si", "Si", "Si", "Si", "Si", "Si", "Si", "Si", "Si", "Si", "Si", "Si", "Si", "Si", "Si", "Si", "Si", "Si", "Si", "Si", "Si", "Si", "Si", "Si", "Si", "Si", "Si", "Si", "Si", "Si", "Si", "Si", "Si", "Si", "Si", "Si", "Si", "Si", "Si", "Si", "Si", "Si", "Si", "Si", "Si", "Si", "Si", "Si", "Si", "Si", "Si", "Si", "Si", "Si", "Ir", "Si", "Si", "Si", "Si", "Ir", "Ir", "Ir", "Si", "Si", "Si", "Si", "Ir", "Ir", "Ir", "Ir", "Ir", "Ir", "Sn", "Sn", "Sn", "Sn", "Sn", "Sn", "Sn", "Sn", "Ir", "Ir", "Ir", "Ir", "Ir", "Ir", "Ir", "Ir", "Sn", "Sn", "Sn", "Sn", "Sn", "Sn", "Sn", "Sn", "Ir", "Ir", "Ir", "Ir", "Ir", "Ir", "Ir", "Ir", "Sn", "Sn", "Sn", "Sn", "Sn", "Sn", "Sn", "Sn", "Ir", "Ir", "Ir", "Ir", "Ir", "Ir", "Ir", "Ir"], "cartesian_positions_angstrom": [[7.734, 11.336, -14.836], [3.883, 11.781, -14.85], [3.882, 5.968, -14.582], [7.727, 5.58, -14.59], [5.727, 3.062, -13.56], [1.883, 8.486, -13.546], [5.79, 8.708, -13.529], [1.942, 2.847, -13.548], [4.02, 1.342, -12.314], [7.532, 1.39, -12.401], [0.174, 10.206, -12.301], [3.684, 10.158, -12.394], [1.927, 0.292, -12.024], [5.773, 11.261, -12.025], [3.709, 4.296, -11.868], [0.13, 4.355, -11.964], [3.982, 7.182, -11.972], [7.559, 7.235, -11.886], [1.916, 6.021, -11.815], [5.758, 5.505, -11.814], [3.834, 2.486, -10.265], [7.699, 2.498, -10.342], [3.852, 9.038, -10.343], [-0.01, 9.042, -10.267], [3.848, 5.793, -9.988], [0.001, 5.754, -9.99], [5.781, 2.078, -8.966], [1.905, 2.029, -8.971], [1.934, 9.456, -8.968], [5.754, 9.507, -8.973], [5.77, 5.762, -8.642], [1.923, 5.78, -8.642], [5.766, 11.554, -7.676], [1.918, 11.52, -7.678], [1.921, 3.796, -7.42], [5.767, 7.743, -7.419], [5.773, 3.806, -7.386], [1.926, 7.732, -7.384], [3.841, 0.003, -6.232], [3.838, 3.838, -6.076], [3.855, 7.697, -6.072], [-0.003, -0.003, -6.231], [0.009, 3.842, -6.073], [-0.009, 7.702, -6.076], [3.846, 1.923, -4.76], [3.846, 5.77, -4.76], [3.846, 9.616, -4.76], [0.0, 1.923, -4.76], [0.0, 5.77, -4.76], [0.0, 9.616, -4.76], [5.77, 9.616, -3.4], [5.77, 1.923, -3.4], [5.77, 5.77, -3.4], [1.923, 9.616, -3.4], [1.923, 1.923, -3.4], [1.923, 5.77, -3.4], [5.77, 11.539, -2.04], [5.77, 3.846, -2.04], [5.77, 7.693, -2.04], [1.923, 11.539, -2.04], [1.923, 3.846, -2.04], [1.923, 7.693, -2.04], [0.0, 7.693, -0.68], [0.0, 0.0, -0.68], [0.0, 3.846, -0.68], [3.846, 7.693, -0.68], [3.846, 0.0, -0.68], [3.846, 3.846, -0.68], [0.0, 9.616, 0.68], [0.0, 1.923, 0.68], [0.0, 5.77, 0.68], [3.846, 9.616, 0.68], [3.846, 1.923, 0.68], [3.846, 5.77, 0.68], [1.923, 5.77, 2.04], [1.923, 9.616, 2.04], [1.923, 1.923, 2.04], [5.77, 5.77, 2.04], [5.77, 9.616, 2.04], [5.77, 1.923, 2.04], [1.923, 7.693, 3.4], [1.923, 11.539, 3.4], [1.923, 3.846, 3.4], [5.77, 7.693, 3.4], [5.77, 11.539, 3.4], [5.77, 3.846, 3.4], [3.846, 3.846, 4.76], [3.846, 7.693, 4.76], [3.846, 0.0, 4.76], [0.0, 3.846, 4.76], [0.0, 7.693, 4.76], [0.0, 0.0, 4.76], [3.832, 5.751, 6.096], [3.841, 9.627, 6.092], [3.848, 1.934, 6.204], [7.72, 5.757, 6.088], [7.705, 9.625, 6.082], [7.692, 1.936, 6.184], [5.783, 5.572, 7.391], [1.919, 9.658, 7.449], [5.78, 9.625, 7.404], [1.924, 5.781, 7.469], [5.786, 1.977, 7.618], [1.907, 2.015, 7.621], [5.814, 7.546, 8.495], [1.944, 7.734, 8.774], [1.871, 11.537, 8.861], [5.823, 11.499, 8.892], [1.911, 3.996, 9.0], [5.804, 3.911, 9.061], [3.879, 7.532, 10.068], [7.73, 7.532, 10.111], [5.805, 9.048, 10.254], [3.842, 4.271, 10.348], [0.034, 4.323, 10.456], [4.281, 10.897, 10.626], [7.41, 10.856, 10.55], [1.998, 11.24, 11.09], [3.9, 6.076, 11.94], [7.718, 6.156, 12.076], [1.949, 1.799, 11.943], [5.793, 7.54, 12.06], [1.998, 7.486, 12.118], [5.804, 2.192, 12.216], [0.136, 9.006, 12.291], [3.85, 8.948, 12.377], [3.735, 3.207, 12.465], [0.18, 3.25, 12.56], [4.238, 0.412, 12.688], [7.406, 0.469, 12.578], [5.764, 4.8, 13.728], [2.02, 4.932, 13.767], [1.982, 10.552, 13.821], [5.874, 10.26, 13.904], [7.738, 7.525, 14.803], [3.859, 7.919, 14.946], [3.86, 2.152, 14.996], [7.727, 1.726, 15.015], [5.967, 3.423, 16.124], [5.977, 9.086, 16.222], [1.771, 3.432, 16.033], [1.772, 9.157, 16.102], [5.686, 6.238, 15.985], [5.617, 0.448, 16.019], [2.066, 6.262, 16.081], [2.122, 0.453, 16.126], [7.721, 5.037, 17.326], [7.702, 10.844, 17.294], [3.868, 4.624, 17.268], [3.887, 10.359, 17.305], [5.714, 7.519, 18.389], [5.722, 1.823, 18.318], [1.874, 7.786, 18.375], [1.879, 2.056, 18.324], [3.874, 3.33, 19.625], [3.884, 9.104, 19.652], [7.56, 3.397, 19.478], [7.543, 9.184, 19.424], [3.694, 6.191, 19.472], [3.712, 0.446, 19.455], [7.731, 6.278, 19.676], [7.72, 0.541, 19.66], [5.706, 4.912, 20.776], [5.718, 10.707, 20.76], [1.866, 4.658, 20.782], [1.856, 10.462, 20.745], [3.725, 7.505, 21.817], [3.709, 1.692, 21.786], [7.548, 7.964, 21.788], [7.573, 2.114, 21.838], [1.974, 3.299, 23.076], [1.933, 9.129, 23.092], [5.463, 3.313, 22.97], [5.486, 9.169, 23.014], [1.611, 6.307, 22.935], [1.659, 0.455, 23.022], [5.821, 6.314, 23.048], [5.766, 0.501, 23.106]]}}, {"contact_face": "(10-10)", "contact_strains_percent": [2.3, -3.5], "area_angstrom2": 88.8, "formula": "Ir42Si113Sn32", "electron_barrier_eV": 0.68, "hole_barrier_eV": 0.44, "interface_energy_J_per_m2": -0.05, "rough_electron_barriers_at_the_semiconductors_upper_and_lower_faces_from_the_field_in_its_middle_eV": [0.81, 0.55], "k_mesh": [6, 2, 1], "largest_force_eV_per_angstrom": 0.099, "relaxation_settled": true, "thickest_mixed_layer_angstrom": 2.0, "contact_atoms": 74, "contact_atoms_over_3.6_angstrom_from_the_semiconductors": 40, "structure_from_the_learned_potential": {"lattice_angstrom": [[3.846, 3.846, 0.0], [-11.539, 11.539, 0.0], [4.117, -6.007, 40.733]], "species": ["Sn", "Sn", "Sn", "Sn", "Sn", "Sn", "Sn", "Sn", "Ir", "Ir", "Ir", "Ir", "Ir", "Si", "Si", "Si", "Si", "Ir", "Ir", "Ir", "Ir", "Si", "Si", "Si", "Si", "Si", "Si", "Si", "Si", "Si", "Si", "Si", "Si", "Si", "Si", "Si", "Si", "Si", "Si", "Si", "Si", "Si", "Si", "Si", "Si", "Si", "Si", "Si", "Si", "Si", "Si", "Si", "Si", "Si", "Si", "Si", "Si", "Si", "Si", "Si", "Si", "Si", "Si", "Si", "Si", "Si", "Si", "Si", "Si", "Si", "Si", "Si", "Si", "Si", "Si", "Si", "Si", "Si", "Si", "Si", "Si", "Si", "Si", "Si", "Si", "Si", "Si", "Si", "Si", "Si", "Si", "Si", "Si", "Si", "Si", "Si", "Si", "Si", "Si", "Si", "Si", "Si", "Si", "Si", "Si", "Si", "Si", "Si", "Si", "Si", "Si", "Si", "Si", "Si", "Si", "Si", "Si", "Si", "Si", "Si", "Ir", "Si", "Si", "Si", "Si", "Si", "Si", "Ir", "Si", "Si", "Si", "Si", "Ir", "Ir", "Ir", "Ir", "Ir", "Ir", "Ir", "Sn", "Sn", "Sn", "Sn", "Sn", "Sn", "Sn", "Sn", "Ir", "Ir", "Ir", "Ir", "Ir", "Ir", "Ir", "Ir", "Sn", "Sn", "Sn", "Sn", "Sn", "Sn", "Sn", "Sn", "Ir", "Ir", "Ir", "Ir", "Ir", "Ir", "Ir", "Ir", "Sn", "Sn", "Sn", "Sn", "Sn", "Sn", "Sn", "Sn", "Ir", "Ir", "Ir", "Ir", "Ir", "Ir", "Ir", "Ir"], "cartesian_positions_angstrom": [[0.8, 2.959, -16.515], [-4.969, 8.696, -16.274], [-2.022, 5.854, -16.349], [-7.77, 11.73, -16.314], [-7.33, 15.067, -15.281], [1.442, 6.266, -15.289], [-8.121, 8.4, -15.093], [-1.594, 9.278, -15.025], [0.131, 2.191, -14.088], [-6.769, 12.479, -13.886], [-5.727, 7.83, -13.808], [-1.193, 6.891, -13.841], [-2.789, 4.668, -13.812], [-0.402, 4.59, -13.656], [-3.481, 7.012, -13.469], [-9.037, 13.488, -13.503], [-5.69, 10.32, -13.34], [1.957, 4.254, -13.077], [-9.809, 11.367, -12.998], [-3.632, 9.464, -12.727], [-7.795, 9.666, -12.654], [-1.671, 2.803, -12.436], [-0.066, 7.605, -11.84], [-7.841, 11.885, -11.818], [-6.94, 7.673, -11.654], [-0.039, 0.074, -11.54], [-4.583, 7.658, -11.378], [0.328, 3.793, -11.387], [-3.92, 5.644, -10.323], [-7.685, 9.576, -10.292], [-3.82, 9.652, -10.262], [0.005, 5.806, -10.223], [-7.698, 13.517, -10.154], [0.072, 1.891, -10.051], [-5.774, 9.696, -8.926], [-1.976, 5.779, -8.93], [-9.577, 9.609, -8.882], [-1.927, 9.563, -8.86], [-1.93, 1.965, -8.815], [-9.561, 13.445, -8.732], [-5.763, 7.716, -7.562], [-1.96, 7.665, -7.494], [-1.94, 3.891, -7.489], [-5.757, 11.556, -7.486], [1.93, 3.875, -7.453], [-9.581, 11.499, -7.45], [-7.67, 7.696, -6.145], [-7.666, 11.534, -6.105], [-3.868, 3.844, -6.131], [-3.873, 7.692, -6.134], [-11.524, 11.538, -6.11], [-0.01, 3.857, -6.12], [-7.693, 9.616, -4.76], [-7.693, 13.462, -4.76], [-3.846, 5.77, -4.76], [-3.846, 9.616, -4.76], [0.0, 1.923, -4.76], [0.0, 5.77, -4.76], [-5.77, 5.77, -3.4], [-5.77, 9.616, -3.4], [-1.923, 1.923, -3.4], [-1.923, 5.77, -3.4], [-9.616, 9.616, -3.4], [-9.616, 13.462, -3.4], [-5.77, 7.693, -2.04], [-5.77, 11.539, -2.04], [-1.923, 3.846, -2.04], [-1.923, 7.693, -2.04], [-9.616, 11.539, -2.04], [1.923, 3.846, -2.04], [-3.846, 3.846, -0.68], [-3.846, 7.693, -0.68], [-11.539, 11.539, -0.68], [0.0, 3.846, -0.68], [-7.693, 7.693, -0.68], [-7.693, 11.539, -0.68], [-3.846, 5.77, 0.68], [-3.846, 9.616, 0.68], [0.0, 1.923, 0.68], [0.0, 5.77, 0.68], [-7.693, 9.616, 0.68], [-7.693, 13.462, 0.68], [-1.923, 1.923, 2.04], [-1.923, 5.77, 2.04], [-9.616, 9.616, 2.04], [-9.616, 13.462, 2.04], [-5.77, 5.77, 2.04], [-5.77, 9.616, 2.04], [-1.923, 3.846, 3.4], [-1.923, 7.693, 3.4], [-9.616, 11.539, 3.4], [1.923, 3.846, 3.4], [-5.77, 7.693, 3.4], [-5.77, 11.539, 3.4], [-11.539, 11.539, 4.76], [0.0, 3.846, 4.76], [-7.693, 7.693, 4.76], [-7.693, 11.539, 4.76], [-3.846, 3.846, 4.76], [-3.846, 7.693, 4.76], [0.07, 1.918, 6.136], [0.036, 5.782, 6.14], [-7.761, 9.612, 6.102], [-7.694, 13.455, 6.16], [-3.861, 5.773, 6.089], [-3.878, 9.609, 6.126], [-1.946, 5.867, 7.429], [-1.924, 9.584, 7.459], [-5.858, 9.607, 7.432], [-1.833, 1.926, 7.496], [-5.786, 13.395, 7.553], [-9.578, 13.406, 7.588], [-1.875, 3.942, 8.734], [-5.789, 7.685, 8.776], [-2.103, 7.741, 8.913], [-5.8, 11.438, 8.907], [2.033, 3.856, 8.904], [-9.505, 11.426, 8.972], [-0.09, 7.156, 10.083], [-3.946, 10.64, 10.154], [-4.013, 8.172, 10.299], [-11.411, 11.625, 10.373], [-7.579, 10.916, 10.395], [0.232, 4.67, 10.225], [-3.732, 5.944, 10.785], [-6.388, 8.706, 10.972], [-0.649, 2.161, 11.188], [-1.962, 4.272, 11.079], [-2.867, 9.1, 12.174], [-5.907, 12.184, 12.183], [2.528, 2.762, 12.21], [-0.492, 5.983, 12.346], [-4.443, 4.494, 12.502], [-10.533, 10.581, 12.459], [-8.203, 12.086, 12.38], [-3.749, 11.308, 12.588], [0.452, 3.714, 12.537], [1.812, 6.076, 13.04], [-2.797, 6.772, 12.786], [-5.219, 7.062, 13.928], [-8.079, 9.9, 13.876], [0.555, 1.297, 13.91], [-2.291, 4.52, 14.223], [-7.514, 13.372, 14.982], [-4.598, 10.485, 15.074], [1.108, 4.663, 15.215], [-1.707, 7.632, 15.22], [-0.287, 0.33, 16.288], [-3.178, 3.254, 16.374], [-6.08, 6.163, 16.345], [-8.999, 9.039, 16.267], [1.636, 2.241, 16.22], [-1.23, 5.208, 16.503], [-4.184, 8.08, 16.207], [-7.046, 10.953, 16.115], [-9.428, 11.412, 17.412], [-0.751, 2.734, 17.464], [-3.704, 5.661, 17.487], [-6.567, 8.61, 17.359], [2.559, 3.263, 18.594], [-0.238, 6.191, 18.756], [-3.197, 8.98, 18.608], [-6.13, 11.913, 18.551], [-1.702, 1.804, 19.833], [-4.638, 4.716, 19.846], [-7.525, 7.589, 19.646], [-10.433, 10.474, 19.749], [0.196, 3.728, 19.8], [-2.698, 6.61, 19.781], [-5.606, 9.533, 19.703], [-8.51, 12.399, 19.73], [0.684, 1.331, 20.988], [-2.186, 4.239, 20.978], [-5.131, 7.15, 20.849], [-8.006, 9.986, 20.82], [1.133, 4.702, 22.15], [-1.773, 7.485, 22.131], [-4.592, 10.498, 22.009], [-7.61, 13.334, 22.071], [-3.222, 3.309, 23.255], [-6.005, 6.073, 23.155], [-9.03, 9.05, 23.089], [-0.308, 0.316, 23.269], [-1.205, 5.134, 23.439], [-4.203, 8.115, 23.188], [-7.028, 10.905, 23.185], [1.578, 2.315, 23.38]]}, "structure_relaxed_in_r2scan": {"lattice_angstrom": [[3.846, 3.846, 0.0], [-11.539, 11.539, 0.0], [4.109, -5.992, 40.715]], "species": ["Sn", "Sn", "Sn", "Sn", "Sn", "Sn", "Sn", "Sn", "Ir", "Ir", "Ir", "Ir", "Ir", "Si", "Si", "Si", "Si", "Ir", "Ir", "Ir", "Ir", "Si", "Si", "Si", "Si", "Si", "Si", "Si", "Si", "Si", "Si", "Si", "Si", "Si", "Si", "Si", "Si", "Si", "Si", "Si", "Si", "Si", "Si", "Si", "Si", "Si", "Si", "Si", "Si", "Si", "Si", "Si", "Si", "Si", "Si", "Si", "Si", "Si", "Si", "Si", "Si", "Si", "Si", "Si", "Si", "Si", "Si", "Si", "Si", "Si", "Si", "Si", "Si", "Si", "Si", "Si", "Si", "Si", "Si", "Si", "Si", "Si", "Si", "Si", "Si", "Si", "Si", "Si", "Si", "Si", "Si", "Si", "Si", "Si", "Si", "Si", "Si", "Si", "Si", "Si", "Si", "Si", "Si", "Si", "Si", "Si", "Si", "Si", "Si", "Si", "Si", "Si", "Si", "Si", "Si", "Si", "Si", "Si", "Si", "Si", "Ir", "Si", "Si", "Si", "Si", "Si", "Si", "Ir", "Si", "Si", "Si", "Si", "Ir", "Ir", "Ir", "Ir", "Ir", "Ir", "Ir", "Sn", "Sn", "Sn", "Sn", "Sn", "Sn", "Sn", "Sn", "Ir", "Ir", "Ir", "Ir", "Ir", "Ir", "Ir", "Ir", "Sn", "Sn", "Sn", "Sn", "Sn", "Sn", "Sn", "Sn", "Ir", "Ir", "Ir", "Ir", "Ir", "Ir", "Ir", "Ir", "Sn", "Sn", "Sn", "Sn", "Sn", "Sn", "Sn", "Sn", "Ir", "Ir", "Ir", "Ir", "Ir", "Ir", "Ir", "Ir"], "cartesian_positions_angstrom": [[0.803, 2.958, -16.519], [-4.945, 8.679, -16.256], [-2.022, 5.854, -16.361], [-7.751, 11.704, -16.28], [-7.399, 15.088, -15.257], [1.387, 6.285, -15.262], [-8.096, 8.353, -15.06], [-1.527, 9.303, -15.006], [0.148, 2.175, -14.087], [-6.752, 12.56, -13.867], [-5.71, 7.831, -13.758], [-1.19, 6.912, -13.859], [-2.751, 4.686, -13.793], [-0.378, 4.623, -13.639], [-3.466, 7.014, -13.411], [-9.032, 13.5, -13.49], [-5.728, 10.367, -13.282], [1.95, 4.256, -13.085], [-9.797, 11.377, -13.009], [-3.677, 9.52, -12.693], [-7.824, 9.685, -12.613], [-1.635, 2.833, -12.441], [-0.054, 7.579, -11.857], [-7.824, 11.903, -11.834], [-6.926, 7.674, -11.601], [-0.042, 0.065, -11.553], [-4.574, 7.659, -11.35], [0.33, 3.791, -11.376], [-3.918, 5.62, -10.348], [-7.688, 9.516, -10.253], [-3.841, 9.632, -10.238], [-0.004, 5.799, -10.223], [-7.694, 13.514, -10.153], [0.078, 1.871, -10.06], [-5.767, 9.677, -8.905], [-1.982, 5.775, -8.932], [-9.591, 9.597, -8.864], [-1.923, 9.567, -8.875], [-1.931, 1.959, -8.824], [-9.562, 13.434, -8.73], [-5.762, 7.701, -7.552], [-1.966, 7.665, -7.499], [-1.944, 3.885, -7.494], [-5.767, 11.544, -7.476], [1.926, 3.871, -7.458], [-9.582, 11.496, -7.443], [-7.672, 7.694, -6.143], [-7.672, 11.531, -6.099], [-3.871, 3.844, -6.136], [-3.872, 7.694, -6.131], [-11.53, 11.538, -6.112], [-0.013, 3.856, -6.123], [-7.693, 9.616, -4.76], [-7.693, 13.462, -4.76], [-3.846, 5.77, -4.76], [-3.846, 9.616, -4.76], [0.0, 1.923, -4.76], [0.0, 5.77, -4.76], [-5.77, 5.77, -3.4], [-5.77, 9.616, -3.4], [-1.923, 1.923, -3.4], [-1.923, 5.77, -3.4], [-9.616, 9.616, -3.4], [-9.616, 13.462, -3.4], [-5.77, 7.693, -2.04], [-5.77, 11.539, -2.04], [-1.923, 3.846, -2.04], [-1.923, 7.693, -2.04], [-9.616, 11.539, -2.04], [1.923, 3.846, -2.04], [-3.846, 3.846, -0.68], [-3.846, 7.693, -0.68], [-11.539, 11.539, -0.68], [0.0, 3.846, -0.68], [-7.693, 7.693, -0.68], [-7.693, 11.539, -0.68], [-3.846, 5.77, 0.68], [-3.846, 9.616, 0.68], [0.0, 1.923, 0.68], [0.0, 5.77, 0.68], [-7.693, 9.616, 0.68], [-7.693, 13.462, 0.68], [-1.923, 1.923, 2.04], [-1.923, 5.77, 2.04], [-9.616, 9.616, 2.04], [-9.616, 13.462, 2.04], [-5.77, 5.77, 2.04], [-5.77, 9.616, 2.04], [-1.923, 3.846, 3.4], [-1.923, 7.693, 3.4], [-9.616, 11.539, 3.4], [1.923, 3.846, 3.4], [-5.77, 7.693, 3.4], [-5.77, 11.539, 3.4], [-11.539, 11.539, 4.76], [0.0, 3.846, 4.76], [-7.693, 7.693, 4.76], [-7.693, 11.539, 4.76], [-3.846, 3.846, 4.76], [-3.846, 7.693, 4.76], [0.075, 1.912, 6.13], [0.036, 5.78, 6.14], [-7.752, 9.615, 6.102], [-7.688, 13.459, 6.155], [-3.866, 5.777, 6.087], [-3.875, 9.612, 6.133], [-1.949, 5.871, 7.429], [-1.923, 9.593, 7.476], [-5.86, 9.607, 7.435], [-1.822, 1.907, 7.486], [-5.779, 13.394, 7.542], [-9.574, 13.415, 7.583], [-1.854, 3.924, 8.703], [-5.789, 7.699, 8.794], [-2.107, 7.737, 8.906], [-5.8, 11.446, 8.909], [2.057, 3.86, 8.928], [-9.488, 11.436, 8.946], [-0.051, 7.145, 9.986], [-3.95, 10.642, 10.176], [-4.01, 8.146, 10.308], [-11.361, 11.648, 10.379], [-7.592, 10.924, 10.376], [0.186, 4.715, 10.162], [-3.718, 5.937, 10.805], [-6.393, 8.718, 10.97], [-0.64, 2.166, 11.182], [-1.96, 4.253, 11.064], [-2.881, 9.129, 12.177], [-5.934, 12.19, 12.195], [2.498, 2.789, 12.228], [-0.504, 6.001, 12.288], [-4.447, 4.512, 12.525], [-10.586, 10.588, 12.457], [-8.233, 12.089, 12.374], [-3.779, 11.326, 12.582], [0.404, 3.718, 12.573], [1.808, 6.054, 13.006], [-2.811, 6.816, 12.798], [-5.226, 7.056, 13.914], [-8.073, 9.904, 13.85], [0.578, 1.304, 13.911], [-2.253, 4.517, 14.181], [-7.534, 13.345, 14.989], [-4.617, 10.472, 15.037], [1.122, 4.669, 15.206], [-1.708, 7.635, 15.209], [-0.273, 0.325, 16.261], [-3.175, 3.261, 16.348], [-6.087, 6.176, 16.327], [-8.998, 9.035, 16.217], [1.623, 2.258, 16.239], [-1.223, 5.195, 16.47], [-4.176, 8.085, 16.196], [-7.054, 10.938, 16.123], [-9.421, 11.405, 17.41], [-0.762, 2.726, 17.466], [-3.687, 5.686, 17.468], [-6.571, 8.601, 17.362], [2.565, 3.264, 18.597], [-0.237, 6.187, 18.729], [-3.204, 8.973, 18.597], [-6.119, 11.91, 18.534], [-1.71, 1.789, 19.84], [-4.638, 4.713, 19.814], [-7.534, 7.582, 19.651], [-10.429, 10.471, 19.743], [0.185, 3.733, 19.793], [-2.692, 6.607, 19.79], [-5.604, 9.521, 19.707], [-8.496, 12.394, 19.723], [0.697, 1.348, 20.978], [-2.196, 4.23, 20.987], [-5.14, 7.131, 20.854], [-8.01, 9.972, 20.821], [1.114, 4.708, 22.148], [-1.753, 7.508, 22.127], [-4.593, 10.478, 22.015], [-7.605, 13.333, 22.064], [-3.211, 3.305, 23.297], [-6.003, 6.087, 23.203], [-9.032, 9.043, 23.125], [-0.313, 0.323, 23.251], [-1.207, 5.145, 23.441], [-4.181, 8.093, 23.205], [-7.033, 10.912, 23.172], [1.594, 2.329, 23.4]]}}], "notes_on_the_results": {"notes": ["the chemical potentials given are in the middle of the range that the two crystals allow; the search could add or remove atoms at those, as if from a reservoir, and the interface energy includes what that gained; had the two crystals been their only source, with pure elements left over, the same cells would give about 0.1 J/m², or less if those elements reacted in turn", "in all of its cells the two crystals have mixed, so the interface isn't abrupt: the barrier there is that of the mixed layer found, and not of the contact's own crystal and face, and the interface energy includes the heat of that reaction, as far as this thin cell and short search let it go"]}, "run_times": ["structure search with the learned potential PET-MAD, 3 runs (178 to 198 atoms): 869 to 993 s each on 16 vCPUs (AMD EPYC).", "r²SCAN relaxation in our DFT code, 2 runs (178 to 187 atoms): 326 to 408 s each on 16 vCPUs (AMD EPYC, Intel Xeon).", "r²SCAN single point in our DFT code (178 atoms): 624 s on 16 vCPUs (AMD EPYC).", "r²SCAN single point in our DFT code (187 atoms): 360 s on 16 vCPUs (Intel Xeon)."]}